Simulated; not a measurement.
{"title": "Diffusion of Os through RhAl, by Rh vacancies", "series": ["Guests in RhAl, on the Rh site", "Os in intermetallic compounds, on a host atom's site"], "method": "Plane-wave PAW DFT in our DFT code, in a neutral periodic cell of the ideal crystal, of fixed size, at 0 K, with no zero-point energy or spin–orbit coupling. The learned potential PET-OMat-S 1.0 proposed starting structures, and gives none of the values. r²SCAN relaxed them with quicker settings: a 2×2×2 k-mesh, a smearing of 0.2 eV, coarser grids, larger cores for a host's late metals, and plane waves that fade out around 390 eV. r²SCAN's energies are single points at those structures, on a 8×8×8 mesh (interpolated from a coarser one) with that cutoff at 570 eV and a search for lower electronic and magnetic states, and are extrapolated from a smearing of 0.1 eV to none. PBEsol, RPBE and optB86b-vdW gave single points on the coarse mesh, with spin only where r²SCAN has moments and with those structures stretched to each one's own lattice, and take r²SCAN's correction for the mesh.", "search": "The potential found 5 forms and tried 33 paths between them. r²SCAN then made 6 relaxations, screened the saddles that could matter by single points, and made 3 climbing-image elastic bands, from bent starts. No saddle's vibrations were calculated. The search allows one vacancy, within 5.4 Å of the guest, and at most one host atom on a wrong site, so it leaves out clusters of vacancies. This is diffusion through the perfect lattice, while in a real film grain boundaries are often much faster.", "definitions": "The migration barrier is the highest saddle of the lowest path found on which the guest can travel without end, over the defect's lowest form. The pair has to travel as a whole, so the vacancy must also get round the guest, or leave it and come back. A binding energy is positive where the two attract. The activation energies are the highest saddle over the lone guest on its site, with and without the cost of making the vacancy, and hold at low temperature while few guests are paired. But where a vacancy costs less than the binding energy, most guests on these sites are paired in equilibrium, so the one with equilibrium vacancies counts from the pair, and equals the migration barrier. Clusters aren't allowed for. A guest that prefers another sort of site has to pay that difference too. A removed host atom goes to a reservoir at either of two limits. Each is where the host meets that pure element (face-centred cubic Rh; face-centred cubic Al) or, if that comes first, where the other element's vacancies cost nothing. Each method has its own limits, which are named as in r²SCAN. These are outer bounds, which ignore antisites, the host's other compounds and any that the guest would form. A relaxation volume is by how much the defect would swell a free crystal, and directions are on the conventional cell's three axes.", "known_errors": "Against measurements, the main method's activation energies with equilibrium vacancies, taken at a pure element's chemical potential or midway between the two and not at these records' narrower limits, were 51% off on average (2.25 eV, and at worst 101% too high, for Mo in MoSi₂) for 10 cases in TiC, ZrC, NbC, NiAl, MoSi₂, TiSi₂, CoSi₂ and TiN, and 9 were too high. That misses our mark for the values. The other functionals erred alike. The cell's size and the search's limits explain a part. The rest, which wasn't tested, is probably that real samples are off stoichiometry, and diffuse by clusters of defects or along boundaries. So diffusion in a real film may be many decades faster. The barrier wasn't checked apart from the other terms. In tests, a final mesh 1.6 times as dense moved 9 barriers by 0.01 eV on average (0.4% of their size, and 0.03 eV at most), and 21 vacancies' formation energies by 0.03 eV on average (1.4% of their size, and 0.13 eV at most). Cells of twice the size moved 14 barriers by 0.09 eV on average (3.0% of their size, and 0.39 eV at most), and 12 vacancies' formation energies by 0.07 eV on average (2.3% of their size, and 0.29 eV at most). VASP in our DFT code's place moved 7 barriers by 0.01 eV on average (0.3% of their size, and 0.02 eV at most), and 4 vacancies' formation energies by 0.01 eV on average (0.3% of their size, and 0.02 eV at most). The search can miss a lower path or form. Of 53 routes that a test searched again, twice as hard and with other potentials, 4 ended with a saddle or a resting form over 0.1 eV lower, and 2 with one that much higher, by up to 23% of the barrier. Binding energies are less sure in proportion. The denser mesh moved 7 of them by 0.03 eV on average (9% of their size, and 0.06 eV at most), and the larger cells moved 10 by 0.04 eV (10%, and 0.14 eV at most).", "host": {"name": "RhAl", "structure": "CsCl type", "space_group": "Pm-3m (221)", "r²SCAN lattice constants, Å": [2.979, 2.979, 2.979], "r²SCAN bulk modulus, GPa": 213, "supercell": "108 sites, at least 12.64 Å from their images", "formation energy, eV per atom": {"r²SCAN": -1.16, "PBEsol": -1.09, "RPBE": -1.06, "optB86b-vdW": -1.07}, "r²SCAN mean Bader charges, e": {"Rh": -2.14, "Al": 2.14}, "r²SCAN chemical potentials, in eV from the pure elements'": {"Rh-rich (where Al vacancies cost nothing)": {"Rh": -0.2, "Al": -2.13}, "Al-rich (where Rh vacancies cost nothing)": {"Rh": -1.99, "Al": -0.34}}}, "values": {"migration barrier, eV": {"r²SCAN": 4.81, "PBEsol": 4.6, "RPBE": 4.23, "optB86b-vdW": 4.4}, "vacancy's formation energy, eV": {"against pure Rh": {"r²SCAN": 1.99, "PBEsol": 1.94, "RPBE": 1.82, "optB86b-vdW": 1.85}, "Rh-rich (where Al vacancies cost nothing)": {"r²SCAN": 1.78, "PBEsol": 1.94, "RPBE": 1.59, "optB86b-vdW": 1.73}, "Al-rich (where Rh vacancies cost nothing)": {"r²SCAN": 0.0, "PBEsol": 0.0, "RPBE": 0.0, "optB86b-vdW": 0.0}}, "activation energy with equilibrium vacancies, eV": {"Rh-rich (where Al vacancies cost nothing)": {"r²SCAN": 6.65, "PBEsol": 6.59, "RPBE": 5.88, "optB86b-vdW": 6.19}, "Al-rich (where Rh vacancies cost nothing)": {"r²SCAN": 4.86, "PBEsol": 4.66, "RPBE": 4.29, "optB86b-vdW": 4.46}}, "binding energy of the lowest pair, eV": {"r²SCAN": -0.06, "PBEsol": -0.06, "RPBE": -0.06, "optB86b-vdW": -0.06}, "activation energy at a fixed concentration of vacancies, eV": {"r²SCAN": 4.86, "PBEsol": 4.66, "RPBE": 4.29, "optB86b-vdW": 4.46}, "r²SCAN binding energy of a pair 5.16 Å apart, eV": -0.06, "the path's highest hop that moves the guest": {"in which": "the guest moves 3.02 Å", "its top over the lowest pair, eV": {"r²SCAN": 4.81, "PBEsol": 4.6, "RPBE": 4.23, "optB86b-vdW": 4.4}}, "directions": "That barrier is for travel in all three dimensions.", "agreement": "r²SCAN, PBEsol, RPBE and optB86b-vdW put the migration barrier from 4.23 to 4.81 eV, a spread of 12% of r²SCAN's value."}, "rates": {"about": "Each is log₁₀ of a rate in s⁻¹, as ν exp(−E/kT) with that functional's energy. ν is 3.7 THz, the frequency in a sine-shaped well of the limiting hop's r²SCAN height, length and mass. That leaves out the entropy and the number of equivalent hops, which can add two or more decades, and an error of 0.1 eV is 0.75 decades at 400 °C.", "one pair's passages over the highest saddle": {"100 °C": {"r²SCAN": -52.3, "PBEsol": -49.6, "RPBE": -44.6, "optB86b-vdW": -46.9}, "400 °C": {"r²SCAN": -23.4, "PBEsol": -21.9, "RPBE": -19.1, "optB86b-vdW": -20.4}, "800 °C": {"r²SCAN": -10.0, "PBEsol": -9.0, "RPBE": -7.3, "optB86b-vdW": -8.1}}}, "the lowest form, in r²SCAN": {"form": "The guest is on a site of Rh, 0.01 Å from its centre. Empty site: Rh (5.2 Å from the guest).", "guest's nearest atoms' distances, Å": {"Al": [2.56, 2.56, 2.56, 2.57, 2.57, 2.57, 2.57, 2.64], "Rh": [2.99, 3.0, 3.0, 3.0, 3.0, 3.01]}, "guest's Bader charge, e": -2.98, "guest's Bader volume, Å³": 25.6, "guest's moment, μB": 0.0, "relaxation volume, Å³": -4.0, "atoms around the guest (x y z from it, Å)": "Al -1.48 1.48 -1.48; Al -1.48 -1.48 1.48; Al 1.48 1.48 1.48; Al -1.48 -1.49 -1.48; Al 1.49 1.48 -1.48; Al 1.49 -1.49 1.48; Al 1.49 -1.49 -1.48; Al -1.52 1.52 1.52; Rh 0.00 2.99 0.00; Rh -3.00 0.00 0.00; Rh 0.00 0.00 3.00; Rh 0.01 -3.00 0.00; Rh 3.00 -0.01 0.00; Rh 0.01 0.00 -3.01"}, "the highest saddle, in r²SCAN": {"on a hop in which": "the guest moves 3.02 Å", "guest's nearest atoms' distances, Å": {"Al": [2.36, 2.36, 2.36, 2.36]}, "guest's Bader charge, e": -2.16, "guest's Bader volume, Å³": 26.9, "guest's moment, μB": 0.0, "relaxation volume, Å³": 2.4, "atoms around the guest (x y z from it, Å)": "Al 1.67 1.67 0.00; Al 1.67 -1.67 0.00; Al -1.67 1.67 0.00; Al -1.67 -1.67 0.00; Rh 0.00 2.97 -1.47; Rh 0.00 2.97 1.47; Rh 2.97 0.00 -1.47; Rh 2.97 0.00 1.47; Rh -2.97 0.00 1.47; Rh -2.97 0.00 -1.47; Rh 0.00 -2.97 -1.47; Rh 0.00 -2.97 1.47"}, "path": {"about": "Energies here are r²SCAN's with the quicker settings, over form A, which is the lowest with the final ones. These hops can be repeated without end, and each round advances the guest by 2.11 Å along [1 1 0] on average.", "forms": {"A": {"energy, eV": 0.0, "form": "The guest is on a site of Rh, 0.01 Å from its centre. Empty site: Rh (5.2 Å from the guest)."}, "B": {"energy, eV": 0.0, "form": "The guest is on a site of Rh, 0.02 Å from its centre. Empty site: Rh (4.2 Å from the guest)."}, "C": {"energy, eV": 0.08, "form": "The guest is on a site of Rh, 0.02 Å from its centre. Empty site: Rh (3.0 Å from the guest)."}}, "hops": [{"from": "A", "to": "B", "in which": "an atom of Rh moves 3.05 Å", "top, eV": 3.41}, {"from": "B", "to": "C", "in which": "an atom of Rh moves 3.05 Å", "top, eV": 3.53}, {"from": "C", "to": "C", "in which": "the guest moves 3.02 Å", "top, eV": 4.88}, {"from": "C", "to": "B", "in which": "an atom of Rh moves 3.05 Å", "top, eV": 3.53}, {"from": "B", "to": "A", "in which": "an atom of Rh moves 3.05 Å", "top, eV": 3.41}]}, "run_times": ["r²SCAN relaxation of the perfect supercell, in our DFT code (108 atoms): 87 s on 16 vCPUs (AMD EPYC).", "r²SCAN single points at the full cutoff, on the fine mesh with a search for lower electronic states, and on the coarse mesh, in our DFT code, 6 runs (107 to 108 atoms): 49 to 60 s each on one H100.", "single points in PBEsol, RPBE, optB86b-vdW, in our DFT code, 4 runs (107 to 108 atoms): 10 to 19 s each on one H100.", "relaxations of a reference crystal or molecule in each functional, in our DFT code, 8 runs (1 to 2 atoms): 6 to 71 s each on 8 vCPUs (AMD EPYC, AMD EPYC 9755, Intel Xeon).", "a search for forms and paths with the learned potential PET-OMat-S 1.0, which only proposes structures (107 atoms): 591 s on 8 vCPUs (AMD EPYC).", "a stretch of the search for the lowest path, which is many r²SCAN relaxations and elastic bands, in our DFT code (107 atoms): 49 s on one H100.", "a search for single sites' forms with the learned potential PET-OMat-S 1.0, which only proposes structures, 2 runs (107 to 108 atoms): 38 to 233 s each on 4 vCPUs (AMD EPYC).", "r²SCAN relaxations of one site, in our DFT code, 2 runs (107 to 108 atoms): 32 to 122 s each on 8 vCPUs (AMD EPYC, AMD EPYC 9755)."]}